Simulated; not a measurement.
{"formula": "LaRh", "space_group": "Cmcm", "property": "relaxed structure and ground state", "method": {"name": "HSEsol", "program": "dft", "in_general": "The crystal is relaxed with density functional theory in a plane-wave PAW code, using HSEsol, a hybrid of PBEsol with a quarter of exact exchange at short range, with spin. DFT starts from a learned potential's guess (PET-MAD or PET-OMat) where that lies near the starting structure, and from the starting structure too where the guess goes far. A few collinear magnetic orders are tried wherever a moment survives, and the relaxation keeps the starting symmetry unless such an order lowers it. All this is at 0 K, for perfectly ordered crystals, without zero-point energy, spin–orbit coupling, a Hubbard U or long-range dispersion forces. Here r²SCAN relaxes each crystal first and searches its magnetic orders. HSEsol then relaxes it again on a coarser k-mesh, and its energy is corrected to the usual mesh by the change that r²SCAN shows between the two. In HSE06, where we tested it, that leaves an error of about 2 meV per atom in an insulator, and up to 20 in a metal. Where both functionals give a crystal no moments and a gap of over 0.15 eV, and r²SCAN shows that the coarser mesh displaces its structure, that is corrected in the same way.", "caveats": ["HSEsol keeps HSE06's screening length, which HSE06's authors chose partly by its agreement with 13 solids' measured band gaps."]}, "notes": ["HSEsol began from r²SCAN's result, and ran on a coarser k-mesh. Its energy is corrected to the usual mesh by the change that r²SCAN shows between the two, which in a metal leaves it uncertain by 5 to 20 meV per atom."], "structure": {"cell": {"a": 3.932, "b": 11.193, "c": 4.127}, "sites": [["La", "4c", 0, 0.1387, 0.25], ["Rh", "4c", 0, 0.41, 0.25]], "relaxed_in": "HSEsol", "starting_structure": "a calculated one from the Materials Project", "before_relaxation": {"space_group": "Cmcm", "cell": {"a": 3.965, "b": 11.485, "c": 4.148}, "sites": [["La", "4c", 0, 0.1386, 0.25], ["Rh", "4c", 0, 0.4116, 0.25]]}}, "values": {"volume_Å3_per_atom": 22.7, "density_g_per_cm3": 8.84, "formation_energy_eV_per_atom": -0.85, "band_gap_eV": 0.0, "magnetic_order": "none"}, "notes_on_the_results": {"notes": ["Relaxed LaRh: space group Cmcm, 4 atoms in the primitive cell, 22.70 Å³ per atom, 8.84 g/cm³", "Neighbours: La has 7 Rh (4 at 2.90, 1 at 3.04 and 2 at 3.23 Å) and 8 La (2 at 3.73, 4 at 3.79 and 2 at 3.93 Å). Rh has 2 Rh at 2.88 Å and 7 La (4 at 2.90, 1 at 3.04 and 2 at 3.23 Å).", "Formation energy: −0.850 eV per atom, from double hcp La (space group P6_3/mmc) and fcc Rh (space group Fm-3m).", "Magnetism: no moments. No lower state with moments came from a search in r²SCAN, or from a start with high spins in HSEsol.", "r²SCAN had relaxed the crystal to 23.62 Å³ per atom.", "Band gap (HSEsol): none, so it is a metal."]}, "run_times": {"this_calculation": ["r²SCAN single point, 6 runs (4 atoms): from 4 s (288 k-points) to 13 s (2,304 k-points) on 4 vCPUs (AMD EPYC), summing to 49 s.", "r²SCAN relaxation (4 atoms, 400 k-points, 7 steps): 17 s on 4 vCPUs (AMD EPYC).", "r²SCAN relaxation (4 atoms, 2,304 k-points, 6 steps): 17 s on 16 vCPUs (AMD EPYC).", "HSEsol single point, 3 runs (4 atoms, 288 k-points): from 46 s to 2.5 min (spin-polarised) on 16 vCPUs (AMD EPYC), summing to 5.4 min.", "HSEsol relaxation (4 atoms, 288 k-points, 6 steps): 3.0 min on 16 vCPUs (AMD EPYC).", "Together these used 2.4 vCPU-hours."]}}